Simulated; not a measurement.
{"formula": "Mg2Zn3SeS4", "space_group": "I-4m2", "property": "piezoelectric response", "method": {"name": "r²SCAN, from the Berry phases and stresses of strained cells, the Born charges and the vibrations at Γ, at 0 K", "program": "dft", "known_error": "In our tests of r²SCAN on three crystals like wurtzite, d₃₃ was 2 to 20% from the measured one, and a soft crystal's coefficients, or those whose electrons' and atoms' parts largely cancel, can be much further off."}, "notes": ["The coefficients are the independent ones of one domain, in Voigt's notation, with x along a and y in the plane of a and b. e is for a held strain, and d for a free crystal.", "The remaining notes are on the crystal's structure and ground state.", "The gap in r²SCAN is typically 20 to 30% too narrow, by our tests."], "caution": "Some of these results are doubtful; see the notes after them.", "values": {"largest_longitudinal_e_C_per_m2": 0.25, "largest_longitudinal_d_pC_per_N": 3.5, "largest_shear_d_pC_per_N": 7.4, "size_of_hydrostatic_d_pC_per_N": 0.0, "largest_longitudinal_g_mV_m_per_N": 49.9, "largest_thickness_coupling_k2_percent": 0.8, "largest_shear_thickness_coupling_k2_percent": 2.6, "largest_clamped_film_e31f_C_per_m2": 0.26, "largest_harvesting_figure_GPa": 1.0, "e_C_per_m2": {"e15": -0.25, "e31": -0.14}, "d_pC_per_N": {"d15": -7.4, "d31": -1.7}, "elastic_constants_GPa": {"C11": 114, "C12": 31.3, "C13": 56.3, "C33": 92.3, "C44": 34.3, "C66": 15.9}}, "structure": {"cell": {"a": 3.917, "c": 27.898}, "sites": [["Mg", "4e", 0, 0, 0.1925], ["Zn", "2a", 0, 0, 0], ["Zn", "4e", 0, 0, 0.4066], ["Se", "2c", 0, 0.5, 0.25], ["S", "4f", 0, 0.5, 0.0467], ["S", "4f", 0, 0.5, 0.6403]], "relaxed_in": "r²SCAN", "starting_structure": "a calculated one, made by putting other elements into a structure from the Materials Project or the Crystallography Open Database and relaxing it with the learned potential PET-OMat"}, "ground_state": {"method": "r²SCAN", "program": "dft", "energy_above_hull_meV_per_atom": 41, "magnetic_order": "none"}, "notes_on_the_results": {"notes": ["The longitudinal e is largest in size along (x, y, z) = (0.82, 0.00, 0.58), at −0.25 C/m². Of that, +0.63 comes from the electrons with the atoms held, and −0.88 from the atoms' shifts.", "A plate's most nearly longitudinal thickness vibration has a coupling k² of up to 0.8%, with the plate's normal along (x, y, z) = (0.81, 0.00, 0.59). Along it, the static permittivity with the cell held is 7.8, and the stiffness against stretching is 116 GPa. A shear thickness vibration's k² is up to 2.6%, with the normal along a. Its motion is along (x, y, z) = (0.00, 0.00, 1.00), with an e of 0.25 C/m² in size and a stiffness at zero field of 34.3 GPa. The static permittivity along that normal is 7.9.", "In a film that its substrate holds in the plane, the transverse coefficient e₃₁,f, which is the charge on its faces for a stretch in the plane, is up to 0.26 C/m² in size, with the film's normal along (x, y, z) = (0.81, 0.00, 0.59). With that normal, e₃₁,f is +0.26 C/m² for a stretch along (x, y, z) = (−0.59, 0.00, 0.81), against +0.18 for one across that. Of the +0.26, −0.56 comes from the electrons with the atoms held, and +0.82 from the atoms' shifts. The harvesting figure e₃₁,f²/ε is up to 1.0 GPa, with the normal along (x, y, z) = (0.81, 0.00, 0.59), where the film's relative permittivity is 7.8.", "In size, the largest longitudinal d is 3.5 pC/N, along (x, y, z) = (0.82, 0.00, 0.58). The largest voltage coefficient g of a plate with electrodes on its faces, which is d over the free crystal's permittivity, both along its normal, is 49.9 mV m/N, along (x, y, z) = (0.81, 0.00, 0.59). The largest shear coefficient of any cut is 7.4 pC/N in size, with the field along a, and the shear in a plane that contains the field. The crystal isn't polar, so an equal pressure on all sides gives no polarisation.", "The electrons' and the atoms' parts largely cancel, so e and the figures that follow from it are rough."]}, "run_times": {"this_property": ["r²SCAN DFPT Γ-point phonons, permittivity and Born charges with their ground state (10 atoms, 81 k-points, further k-points of its own for the field's response): 51 s on 4 vCPUs (AMD EPYC 9R45).", "r²SCAN single point with Berry-phase polarisation, 3 runs (10 atoms, 7×7×7 k-mesh): 62 to 85 s each on 4 vCPUs (Intel Xeon), summing to 3.7 min.", "r²SCAN single point with Berry-phase polarisation, 2 runs (10 atoms, 7×7×7 k-mesh): 35 to 38 s each on 16 vCPUs (AMD EPYC).", "Together these used 38 vCPU-minutes."]}}